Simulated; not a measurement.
{"formula": "Cs2W3O9(TeO3)", "space_group": "P6_3", "property": "formation and cohesive energy", "units": {"formation energy": "eV per atom", "cohesive energy": "eV per atom"}, "notes": ["The measured volume is a single paper's, mostly at room temperature, and other papers' can differ from it by 1 or 2%.", "These energies are for 0 K, without zero-point motion, and without spin–orbit coupling unless their method names it.", "The starting structure is a measured one from the Crystallography Open Database, with 36 atoms in the primitive cell.", "The ground states with a U are in PBE+U (U = 6.2 eV on W).", "A method without structure_from relaxed the crystal itself. Its time sums all of its runs on this crystal, with any search of magnetic orders. A method with structure_from starts from that ground state, whose runs its time leaves out, and so does one with relaxed_again_from, which then relaxes the crystal by its own method. Runs on elements and free atoms, which many crystals share, are mostly left out too. Machines differ, so like runs' times can differ severalfold. K-points are counted before symmetry."], "calculated": {"the local density approximation": [{"method": "LDA", "program": "our DFT code", "notes": ["Its PAW files were made for PBE, and in tests two programs' LDA formation energies typically differed by 0.01 eV per atom, and by 0.02 in oxides."], "values": {"formation energy": -2.322}, "volume_above_measured_percent": -5.0, "vCPU_hours": 0.58, "longest_run": "Our DFT code, LDA single point (36 atoms, 32 k-points, spin-polarised): 63 s on 4 vCPUs (Intel Xeon)"}], "GGAs": [{"method": "BLYP", "program": "our DFT code", "values": {"formation energy": -2.145}, "volume_above_measured_percent": 11.5, "vCPU_hours": 0.43, "longest_run": "Our DFT code, BLYP single point (36 atoms, 18 k-points, spin-polarised): 93 s on 4 vCPUs (Intel Xeon)"}, {"method": "PBE", "program": "our DFT code", "values": {"formation energy": -2.028}, "volume_above_measured_percent": 6.4, "vCPU_hours": 0.28, "longest_run": "Our DFT code, PBE single point (36 atoms, 18 k-points, spin-polarised): 51 s on 4 vCPUs (AMD EPYC)"}, {"method": "PBEsol", "program": "our DFT code", "values": {"formation energy": -2.078}, "volume_above_measured_percent": -0.2, "vCPU_hours": 0.55, "longest_run": "Our DFT code, PBEsol relaxation (36 atoms, 18 k-points, 8 steps): 1.9 min on 4 vCPUs (Intel Xeon)"}, {"method": "revPBE", "program": "our DFT code", "values": {"formation energy": -1.898}, "volume_above_measured_percent": 12.6, "vCPU_hours": 0.59, "longest_run": "Our DFT code, revPBE single point with band energies (36 atoms, 18 k-points, bands at 31 k-points): 57 s on 16 vCPUs (Intel Xeon)"}, {"method": "RPBE", "program": "our DFT code", "caution": "Some of these results are doubtful; see the notes after them.", "values": {"formation energy": -1.896}, "volume_above_measured_percent": 14.5, "vCPU_hours": 0.41, "longest_run": "Our DFT code, RPBE single point (36 atoms, 75 k-points): 83 s on 4 vCPUs (Intel Xeon)", "notes_on_the_results": {"notes": ["Its relaxation moved far from the starting structure, so its bonding may differ from the real crystal's."]}}], "GGAs with dispersion forces": [{"method": "BEEF-vdW", "program": "VASP 6.6.1", "values": {"formation energy": -2.053}, "volume_above_measured_percent": 8.3}, {"method": "optB86b-vdW", "program": "VASP 6.6.1", "values": {"formation energy": -2.179}, "volume_above_measured_percent": 0.4}, {"method": "optB88-vdW", "program": "VASP 6.6.1", "values": {"formation energy": -2.261}, "volume_above_measured_percent": 1.4}, {"method": "PBE+D3", "program": "our DFT code", "values": {"formation energy": -2.045}, "volume_above_measured_percent": 2.3, "vCPU_hours": 0.38, "longest_run": "Our DFT code, PBE+D3 single point (36 atoms, 18 k-points, spin-polarised): 92 s on 4 vCPUs (Intel Xeon)"}, {"method": "rev-vdW-DF2", "program": "VASP 6.6.1", "values": {"formation energy": -2.163}, "volume_above_measured_percent": 0.8}, {"method": "revPBE+D3", "program": "our DFT code", "values": {"formation energy": -1.934}, "volume_above_measured_percent": 3.7, "vCPU_hours": 0.3, "longest_run": "Our DFT code, revPBE+D3 single point (36 atoms, 18 k-points, spin-polarised): 62 s on 4 vCPUs (Intel Xeon)"}, {"method": "rVV10", "program": "VASP 6.6.1", "values": {"formation energy": -2.208}, "volume_above_measured_percent": 2.6}, {"method": "vdW-DF-cx", "program": "VASP 6.6.1", "values": {"formation energy": -2.114}, "volume_above_measured_percent": -0.2}, {"method": "vdW-DF2", "program": "VASP 6.6.1", "values": {"formation energy": -2.334}, "volume_above_measured_percent": 8.6}, {"method": "vdW-DF3-opt2", "program": "VASP 6.6.1", "values": {"formation energy": -2.196}, "volume_above_measured_percent": 0.0}], "meta-GGAs": [{"method": "LAK", "program": "VASP 6.6.1", "values": {"formation energy": -2.274}, "volume_above_measured_percent": 3.0}, {"method": "MS2", "program": "VASP 6.6.1", "values": {"formation energy": -2.049}, "volume_above_measured_percent": 1.3}, {"method": "revTPSS", "program": "VASP 6.6.1", "notes": ["In our tests this functional took one or more elements, which it isn't run on, to energies that seem too low by over 0.1 eV per atom. A compound could do the same."], "values": {"formation energy": -1.984}, "volume_above_measured_percent": 2.6}, {"method": "r²SCAN", "program": "our DFT code", "values": {"formation energy": -2.191, "cohesive energy": 5.61}, "volume_above_measured_percent": 1.5, "vCPU_hours": 0.51, "longest_run": "Our DFT code, r²SCAN single point (36 atoms, 18 k-points, spin-polarised): 1.8 min on 4 vCPUs (Intel Xeon)"}, {"method": "r²SCAN", "program": "VASP 6.6.1", "values": {"formation energy": -2.199, "cohesive energy": 5.6}, "volume_above_measured_percent": 1.4}, {"method": "r²SCAN+D3", "program": "our DFT code", "values": {"formation energy": -2.202}, "volume_above_measured_percent": -0.3, "vCPU_hours": 0.55, "longest_run": "Our DFT code, r²SCAN+D3 single point (36 atoms, 18 k-points, spin-polarised): 1.8 min on 4 vCPUs (Intel Xeon)"}, {"method": "r²SCAN+D4", "program": "our DFT code", "values": {"formation energy": -2.211}, "volume_above_measured_percent": 0.1, "vCPU_hours": 0.38, "longest_run": "Our DFT code, r²SCAN+D4 single point (36 atoms, 18 k-points, spin-polarised): 60 s on 4 vCPUs (AMD EPYC)"}, {"method": "r²SCAN+rVV10", "program": "our DFT code", "values": {"formation energy": -2.23, "cohesive energy": 5.75}, "volume_above_measured_percent": -1.2, "vCPU_hours": 0.68, "longest_run": "Our DFT code, r²SCAN+rVV10 single point with band energies (36 atoms, 32 k-points, bands at 22 k-points): 59 s on 16 vCPUs (Intel Xeon)"}, {"method": "SCAN", "program": "VASP 6.6.1", "values": {"formation energy": -2.181}, "volume_above_measured_percent": 0.5}, {"method": "r²SCAN+rVV10, corrected for spin–orbit coupling", "program": "our DFT code", "structure_from": "r²SCAN+rVV10", "spin_orbit_shift_from": {"formation energy": "r²SCAN+rVV10+SOC in our DFT code"}, "values": {"formation energy": -2.218}, "vCPU_hours": 0.32, "longest_run": "Our DFT code, r²SCAN+rVV10+SOC single point with band energies (36 atoms, 18 k-points, bands at 9 k-points): 72 s on 16 vCPUs (AMD EPYC)"}, {"method": "r²SCAN, corrected for spin–orbit coupling", "program": "our DFT code", "structure_from": "r²SCAN", "spin_orbit_shift_from": {"formation energy": "r²SCAN+SOC in our DFT code"}, "values": {"formation energy": -2.178}, "vCPU_hours": 0.15, "longest_run": "Our DFT code, r²SCAN+SOC single point with band energies (36 atoms, 18 k-points, bands at 11 k-points): 34 s on 16 vCPUs (AMD EPYC)"}], "functionals with a Hubbard U": [{"method": "PBE+U", "program": "our DFT code", "is_fitted_to_such_measurements": true, "notes": ["The reference energies of O₂, F₂, Cl₂ and each metal with a U, and most values of U, were fitted to measured formation enthalpies, which may have included this crystal's."], "values": {"formation energy": -2.146}, "volume_above_measured_percent": 6.6, "vCPU_hours": 0.54, "longest_run": "Our DFT code, PBE+U single point (36 atoms, 18 k-points, spin-polarised): 62 s on 4 vCPUs (Intel Xeon)"}], "hybrid functionals": [{"method": "B3LYP", "program": "our DFT code", "values": {"formation energy": -2.164}, "volume_above_measured_percent": 7.1, "vCPU_hours": 1.7, "longest_run": "Our DFT code, B3LYP relaxation (36 atoms, 18 k-points, 7 steps): 2.5 min on 16 vCPUs (AMD EPYC)"}, {"method": "HSE06", "program": "our DFT code", "values": {"formation energy": -2.002}, "volume_above_measured_percent": 3.0, "vCPU_hours": 2.4, "longest_run": "Our DFT code, HSE06 single point with band energies (36 atoms, 18 k-points, bands at 1 k-point): 3.3 min on 16 vCPUs (Intel Xeon)"}, {"method": "HSE06+D3", "program": "our DFT code", "values": {"formation energy": -1.998}, "volume_above_measured_percent": -2.0, "vCPU_hours": 1.5, "longest_run": "Our DFT code, HSE06+D3 relaxation (36 atoms, 18 k-points, 8 steps): 2.1 min on 16 vCPUs (AMD EPYC)"}, {"method": "HSEsol", "program": "our DFT code", "values": {"formation energy": -2.06}, "volume_above_measured_percent": -1.6, "vCPU_hours": 8.3, "longest_run": "Our DFT code, HSEsol relaxation (36 atoms, 18 k-points, 9 steps): 25 min on 16 vCPUs (AMD EPYC)"}, {"method": "PBE0", "program": "our DFT code", "values": {"formation energy": -2.013}, "volume_above_measured_percent": 2.8, "vCPU_hours": 2.2, "longest_run": "Our DFT code, PBE0 relaxation (36 atoms, 18 k-points, 8 steps): 4.6 min on 16 vCPUs (Intel Xeon)"}, {"method": "r²SCAN0", "program": "our DFT code", "values": {"formation energy": -2.118}, "volume_above_measured_percent": -0.1, "vCPU_hours": 1.8, "longest_run": "Our DFT code, r²SCAN0 relaxation (36 atoms, 18 k-points, 8 steps): 2.7 min on 16 vCPUs (AMD EPYC)"}, {"method": "r²SCANh", "program": "our DFT code", "values": {"formation energy": -2.16}, "volume_above_measured_percent": 0.9, "vCPU_hours": 1.6, "longest_run": "Our DFT code, r²SCANh single point with band energies (36 atoms, 18 k-points, bands at 1 k-point): 2.1 min on 16 vCPUs (Intel Xeon)"}, {"method": "HSE06, corrected for spin–orbit coupling", "program": "our DFT code", "structure_from": "HSE06", "spin_orbit_shift_from": {"formation energy": "r²SCAN+SOC in our DFT code"}, "values": {"formation energy": -1.989}, "vCPU_hours": 2.6, "longest_run": "Our DFT code, HSE06+SOC single point (36 atoms, 18 k-points): 4.6 min on 32 vCPUs (AMD EPYC)"}]}, "without_a_value": [{"methods": ["AM05 in VASP"], "why": "It ran, and gave no value of this that we count. Its report says: Elemental O couldn't be calculated in AM05, so there is no formation energy."}, {"methods": ["OFR2 in VASP"], "why": "Our set-up doesn't run it."}]}